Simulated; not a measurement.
{"formula": "ZrTi5Zn4", "space_group": "P4/mmm", "property": "relaxed structure and formation energy", "method": {"name": "r²SCAN", "program": "dft", "known_error": "On alloys and other crystals with few anions or none in our tests, it missed measured formation enthalpies by 0.05 eV per atom and volumes by 1.5% on average. Its competing phases and elements may have used any of our builds. Put on one zero, their energies agreed within 0.13 meV per atom in nine of ten, but about one magnetic run in fifty ended in another state."}, "notes": ["A learned potential took the relaxation's first steps, and DFT finished it. No distortion of lower symmetry was looked for, except any that an order of spins or orbitals brings, so the crystal may be unstable against one.", "The hull is built from a list of measured and predicted phases of these elements, in the same method. Most of those were relaxed by a learned potential and then loosely by DFT, which in a few left the potential's cell as it was.", "In our tests the cohesive energies of 22 transition metals missed by 0.4 eV per atom on average, and a compound carries its elements' errors in proportion.", "The states at the Fermi level are averaged over about 0.1 eV.", "A label such as Ti1 counts that element's sites, in the structure's order.", "The formation energy is relative to ω-Zr (lower in r²SCAN than its usual form), ω-Ti (lower in r²SCAN than its usual form) and hcp Zn.", "Our list of phases has no other structure of this formula, so none was compared."], "values": {"formation_energy_eV_per_atom": -0.164, "energy_above_hull_meV_per_atom": 61, "cohesive_energy_eV_per_atom": 3.66, "band_gap_eV": 0.0, "states_at_fermi_level_per_eV_per_atom": 0.53, "unenhanced_sommerfeld_coefficient_mJ_per_K2_per_mol_of_atoms": 1.24, "density_g_per_cm3": 6.04, "volume_Å3_per_atom": 16.28, "magnetic_order": "none", "dimensions_of_bonding": 3, "is_polar": false, "nearest_neighbours_Å": {"Ti–Zn": 2.7, "Zr–Ti": 3.02}, "neighbours": {"Zr": "8 Ti at 3.02 Å and 4 Zr at 3.11 Å [cuboctahedron]", "Ti1": "8 Zn at 2.70 Å and 6 Ti (4 at 3.11 and 2 at 3.14 Å)", "Ti2": "4 Zn at 2.72 Å, 4 Zr at 3.02 Å and 5 Ti (4 at 3.11 and 1 at 3.19 Å)", "Ti3": "8 Zn at 2.71 Å and 6 Ti (4 at 3.11, 1 at 3.14 and 1 at 3.19 Å)", "Zn1": "8 Ti (4 at 2.71 and 4 at 2.72 Å) and 5 Zn (4 at 3.11 and 1 at 3.16 Å)", "Zn2": "8 Ti (4 at 2.70 and 4 at 2.71 Å) and 6 Zn (4 at 3.11, 1 at 3.13 and 1 at 3.16 Å)"}, "shortest_distances_of_other_pairs_Å": {"Zr–Zn": 3.68}, "lowest_mixture_of_other_formulas": [{"formula": "Ti2Zn", "space_group": "I4/mmm", "share_of_atoms": 0.6, "formation_energy_eV_per_atom": -0.18, "structure_is_from": "the Materials Project"}, {"formula": "TiZn", "space_group": "P4/mmm", "share_of_atoms": 0.2, "formation_energy_eV_per_atom": -0.263, "structure_is_by_analogy": true}, {"formula": "ZrZn", "space_group": "Pm-3m", "share_of_atoms": 0.2, "formation_energy_eV_per_atom": -0.322, "structure_is_from": "the Materials Project"}], "energy_above_that_mixture_meV_per_atom": 61}, "structure": {"cell": {"a": 3.112, "c": 16.809}, "sites": [["Zr", "1a", 0, 0, 0], ["Ti", "1d", 0.5, 0.5, 0.5], ["Ti", "2h", 0.5, 0.5, 0.1232], ["Ti", "2h", 0.5, 0.5, 0.3132], ["Zn", "2g", 0, 0, 0.2188], ["Zn", "2g", 0, 0, 0.4069]], "relaxed_in": "r²SCAN", "before_relaxation": {"source": "a calculated one from the Alexandria database", "space_group": "P4/mmm", "cell": {"a": 3.13, "c": 16.9}, "sites": [["Zr", "1a", 0, 0, 0], ["Ti", "1d", 0.5, 0.5, 0.5], ["Ti", "2h", 0.5, 0.5, 0.1216], ["Ti", "2h", 0.5, 0.5, 0.3122], ["Zn", "2g", 0, 0, 0.2173], ["Zn", "2g", 0, 0, 0.4064]]}}, "notes_on_the_results": {"notes": ["No lower state came from starting with parallel or opposed spins."]}, "run_times": {"relaxation_and_ground_state": ["The learned potential PET-MAD, first guess at the structure, which DFT may not use (10 atoms): 11 s on 4 vCPUs (AMD EPYC).", "r²SCAN single point, 9 runs (10 atoms): from 9 s (256 k-points, light settings) to 32 s (256 k-points, spin-polarised, light settings) on 4 vCPUs (AMD EPYC), summing to 3.1 min.", "r²SCAN single point, 2 runs (20 atoms, 128 k-points, spin-polarised, light settings): 16 to 17 s each on 16 vCPUs (AMD EPYC).", "r²SCAN relaxation (10 atoms, 288 k-points, 5 steps): 10 s on 16 vCPUs (AMD EPYC).", "r²SCAN single point with band energies (10 atoms, 324 k-points, bands at 162 k-points): 10 s on 16 vCPUs (AMD EPYC).", "Together these used 27 vCPU-minutes."]}}